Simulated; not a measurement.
{"material": "amorphous Ta₆₈Zr₃₂ oxide", "family": "amorphous high-κ oxides", "design": {"base": "Ta", "second": "Zr", "second_percent": 32, "third": null, "third_percent": 0, "fourth": null, "fourth_percent": 0, "nitrogen": 0}, "nominal_atomic_percent": {"O": 70.06, "Ta": 20.36, "Zr": 9.58}, "method": "One cell of this glass, which learned potentials quenched from the melt and DFT then relaxed. One cell's values scatter about the glass's. Springs kept the hot anions from pairing. So fast a quench leaves more disorder than a real glass has, and the composition may really crystallise or unmix. VASP then calculated the cells in r²SCAN+rVV10 at one k-point, without spin. A cell counts as relaxed if no force is over 0.15 eV/Å. A learned potential proposes how the ions follow a strain or a field, and directions in which it slides are pinned. That can leave one cell's modulus a fifth too high. The moduli are Voigt's averages, an upper bound. Neighbours are counted within 1.32 times the cation's usual distance to its three nearest anions, and their means are over the cations. The mean bond length averages each kind of bond's median. The formation energy is from the elements' crystals and molecules, whose runs had their own cutoff and k-meshes, with no correction. The electrons' responses are plain r²SCAN's. The spectrum is of independent electrons on a finer mesh, with the empty bands raised by HSE06's shift. Tauc's line is fitted where α is 30,000 to 200,000 per cm, and no gap is given where it ends well below the cells' lowest transitions. The index is at 633 nm, from ε∞ in a finite field, with that spectrum's dispersion.", "check_against_measurements": {"summary": "Against measurements on dense films and bulk glasses of oxides and oxynitrides, this method's mean error, and its root-mean-square error in a change, were: density 1% low and 5% (45 cases); Young's modulus 18% low and 21% (29 cases); index 1% high and 3% (34 cases); dielectric constant κ 3% low and 37% (76 cases); Tauc gap 13% low and 23% (31 cases, and 1 with no value). Over amorphous materials of all sorts, they were 1% high and 2% for 50 bond lengths, and 1% high and 13% for 53 coordination numbers. No formation energy or thermal conductivity was compared.", "properties": {"density": {"bar": "met", "least_change_taken_as_resolved": "12%"}, "Young's modulus": {"bar": "missed, with an error in a change of 21% (23% among films), against a bar of 11% and 64% for predicting no change", "least_change_taken_as_resolved": "26%"}, "refractive index": {"bar": "missed, with an error in a change of 4.1% among films, against a bar of 3.5% and 19% for predicting no change", "least_change_taken_as_resolved": "7%"}, "dielectric constant κ": {"bar": "missed, with an error in a change of 37% (45% among films), against a bar of 15% and 90% for predicting no change", "least_change_taken_as_resolved": "57%"}, "Tauc gap": {"bar": "missed, with an error in a change of 23%, against a bar of 9% and 39% for predicting no change", "least_change_taken_as_resolved": "26%"}, "mean bond length": {"bar": "missed, with an error in a change of 2.7% among films, against a bar of 2% and 22% for predicting no change", "least_change_taken_as_resolved": "4%"}, "mean coordination number": {"bar": "missed, with an error in a change of 13% (15% among films), against a bar of 10% and 69% for predicting no change", "least_change_taken_as_resolved": "17%"}}}, "known_limit": "In the comparison with measurements, five of nine films with much La or Zr had a calculated κ of 1.6 to 1.8 times the measured one, though two of LaLuO₃ had a third too little. So a rise in κ that comes from adding either may not be real.", "atoms_in_the_cell": {"O": 68, "Ta": 20, "Zr": 9}, "density_g_per_cm3": 7.154, "youngs_modulus_gpa": 117.664, "mean_coordination": 6.138, "mean_bond_length_angstrom": 2.036, "formation_energy_ev_per_atom": -3.198, "bulk_modulus_gpa": 83.967, "shear_modulus_gpa": 46.454, "failures": [], "structure_from_the_learned_potential": {"cubic_cell_side_angstrom": 11.054, "positions_angstrom": {"O": [[10.564, 6.992, 10.951], [7.34, 8.973, 2.683], [1.506, 6.619, 8.625], [3.9, 5.845, 4.369], [7.744, 8.576, 0.144], [0.602, 9.192, 8.8], [7.357, 4.39, 3.876], [0.524, 3.921, 8.786], [5.82, 1.838, 8.255], [3.025, 2.385, 8.82], [7.718, 5.907, 0.348], [5.258, 10.293, 3.671], [6.471, 6.312, 2.729], [7.042, 5.898, 6.063], [8.378, 3.212, 1.707], [7.074, 3.499, 9.982], [1.224, 0.649, 10.259], [9.925, 9.638, 2.189], [6.202, 9.349, 8.065], [0.603, 3.108, 5.909], [5.014, 4.747, 8.494], [9.863, 5.948, 8.707], [2.42, 2.561, 0.89], [4.719, 1.88, 0.066], [4.252, 10.739, 6.352], [1.256, 6.512, 2.19], [6.941, 10.456, 5.736], [2.771, 4.209, 6.844], [5.927, 2.849, 2.38], [3.853, 10.844, 9.535], [9.165, 2.599, 4.421], [3.232, 4.451, 2.467], [3.42, 2.046, 5.902], [8.169, 8.275, 5.703], [2.907, 0.037, 1.266], [1.879, 5.224, 10.988], [0.452, 0.635, 4.28], [6.087, 1.636, 4.699], [5.039, 4.543, 0.368], [2.873, 10.864, 3.82], [7.106, 0.509, 11.019], [1.225, 3.056, 3.395], [5.434, 6.909, 10.534], [9.681, 5.165, 5.646], [8.03, 0.38, 8.297], [10.932, 1.472, 1.502], [7.419, 6.161, 8.743], [10.683, 4.189, 0.246], [9.398, 6.98, 2.434], [9.193, 1.978, 10.054], [2.339, 7.448, 5.789], [5.645, 7.677, 4.794], [9.644, 10.52, 6.398], [3.635, 2.109, 3.381], [1.042, 9.026, 0.784], [9.665, 10.29, 10.69], [3.318, 8.12, 2.862], [5.099, 4.043, 5.469], [0.725, 8.285, 3.785], [8.727, 8.41, 8.281], [7.914, 0.726, 2.66], [10.32, 4.583, 2.807], [3.302, 8.5, 7.985], [5.124, 9.29, 1.111], [1.374, 5.241, 4.453], [1.405, 9.767, 6.308], [0.833, 1.168, 7.492], [10.742, 7.472, 6.668]], "Ta": [[6.157, 5.236, 9.878], [6.846, 9.016, 4.497], [10.525, 3.913, 4.597], [4.43, 9.886, 8.004], [1.309, 8.022, 7.302], [2.207, 6.939, 4.021], [7.995, 9.889, 7.266], [3.064, 1.282, 10.455], [10.935, 8.051, 2.133], [4.377, 3.239, 1.446], [0.282, 0.095, 6.039], [3.867, 9.806, 2.366], [7.426, 2.303, 3.491], [0.485, 5.648, 9.817], [5.938, 5.641, 4.634], [0.388, 10.038, 10.412], [4.358, 0.775, 4.745], [7.261, 1.631, 9.584], [9.79, 2.62, 0.612], [1.514, 2.982, 7.597]], "Zr": [[2.999, 3.887, 4.62], [8.323, 5.32, 2.246], [6.253, 7.606, 1.101], [4.662, 3.2, 7.351], [8.74, 7.206, 9.99], [1.644, 1.213, 2.7], [8.844, 6.576, 6.923], [8.263, 10.273, 1.259], [1.265, 4.568, 1.762]]}}, "structure_relaxed_by_dft": {"cubic_cell_side_angstrom": 10.866, "positions_angstrom": {"O": [[10.68, 7.382, 10.793], [7.201, 9.051, 2.582], [1.541, 6.424, 8.237], [3.931, 5.466, 4.416], [7.22, 8.53, 0.124], [0.901, 8.988, 8.676], [7.007, 4.325, 3.746], [0.26, 3.868, 8.794], [5.669, 1.727, 8.192], [2.751, 2.233, 8.731], [7.557, 6.042, 0.546], [4.832, 9.658, 3.711], [6.571, 6.657, 3.167], [7.115, 5.53, 6.243], [8.107, 3.424, 1.733], [7.347, 3.472, 9.96], [1.089, 0.48, 10.389], [10.256, 9.688, 1.559], [6.236, 9.197, 7.941], [0.48, 2.506, 5.812], [4.985, 4.508, 8.642], [9.685, 6.094, 8.733], [2.306, 2.588, 0.916], [4.528, 2.179, 10.749], [4.245, 10.485, 6.276], [1.125, 6.232, 2.179], [6.756, 10.146, 5.443], [2.498, 3.911, 6.778], [5.783, 2.488, 2.176], [3.768, 10.586, 9.405], [8.925, 2.613, 4.4], [2.994, 4.5, 2.464], [3.324, 1.813, 5.755], [8.02, 8.036, 5.538], [2.976, 0.187, 1.26], [1.826, 5.059, 10.778], [0.269, 0.548, 3.956], [5.969, 1.428, 4.447], [5.246, 4.687, 0.812], [2.675, 10.655, 3.617], [6.89, 0.416, 10.727], [1.158, 2.967, 3.42], [5.132, 6.814, 10.38], [9.733, 4.927, 5.887], [7.957, 0.464, 7.947], [10.672, 2.347, 1.301], [7.25, 6.324, 8.806], [10.135, 4.738, 0.229], [9.407, 7.179, 2.514], [9.135, 1.693, 9.902], [2.414, 7.357, 5.397], [5.434, 7.365, 5.228], [9.475, 10.425, 6.014], [3.552, 2.076, 3.257], [1.738, 8.858, 0.799], [9.364, 9.608, 10.163], [3.793, 7.38, 2.498], [5.043, 3.832, 5.688], [1.52, 8.361, 3.259], [8.709, 8.357, 7.994], [8.061, 0.836, 2.382], [10.06, 4.646, 2.938], [3.386, 8.188, 7.733], [4.718, 9.226, 1.067], [1.357, 5.067, 4.567], [1.386, 9.775, 6.137], [0.541, 1.002, 7.678], [10.658, 7.41, 6.398]], "Ta": [[6.14, 5.265, 9.901], [6.543, 8.612, 4.336], [10.403, 3.802, 4.609], [4.442, 9.627, 7.891], [1.457, 7.953, 6.931], [2.421, 6.504, 3.712], [7.892, 9.738, 6.935], [2.992, 1.116, 10.401], [0.148, 7.93, 1.948], [4.258, 3.262, 1.483], [0.248, 0.328, 5.838], [3.263, 9.297, 2.238], [7.314, 2.249, 3.321], [0.538, 5.698, 9.58], [5.883, 5.47, 4.89], [0.418, 9.595, 10.321], [4.264, 0.568, 4.563], [7.21, 1.554, 9.338], [9.259, 3.07, 0.291], [1.22, 2.771, 7.671]], "Zr": [[2.921, 3.627, 4.635], [8.194, 5.492, 2.373], [5.738, 7.521, 1.233], [4.397, 3.067, 7.437], [8.606, 7.553, 9.885], [1.481, 1.198, 2.511], [8.804, 6.51, 6.867], [8.142, 10.118, 1.083], [1.022, 4.228, 1.604]]}}, "run_times": ["melt and quench on the learned potential PET-MAD-S 1.6 (with VASP's single points, to correct its pressure), 6 runs (97 to 100 atoms): 3,393 to 7,747 s each on 4 vCPUs (AMD EPYC, Intel Xeon).", "r²SCAN+rVV10 relaxation in VASP, 6 runs (97 to 100 atoms): 296 to 1,809 s each on 16 vCPUs (AMD EPYC).", "r²SCAN response to a field in VASP, 4 runs (97 to 100 atoms): 1,213 to 3,192 s each on 16 vCPUs (AMD EPYC, Intel Xeon).", "r²SCAN+rVV10 force constants in VASP, 4 runs (97 to 100 atoms): 425 to 943 s each on 16 vCPUs (AMD EPYC).", "r²SCAN+rVV10 elastic constants in VASP, 6 runs (97 to 100 atoms): 545 to 1,320 s each on 16 vCPUs (AMD EPYC, Intel Xeon).", "HSE06 levels in VASP, 4 runs (97 to 100 atoms): 249 to 404 s each on 16 vCPUs (AMD EPYC, Intel Xeon).", "r²SCAN optical spectrum in VASP, 4 runs (97 to 100 atoms): 920 to 1,114 s each on 16 vCPUs (AMD EPYC, Intel Xeon)."]}